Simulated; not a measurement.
{"formula": "Mg2Pt4Al3", "space_group": "Cmce", "property": "plasma frequency and Fermi velocity", "method": {"name": "r²SCAN", "program": "The DFT code and BoltzTraP2 26.3.1", "known_error": "In our tests on 28 metals, its plasma frequencies missed the measured ones by 13% in the median and were mostly too high, most of all in the magnets Fe and FeSn, at 1.7 and 2.6 times the measured."}, "notes": ["BoltzTraP2 interpolated the bands from 847 irreducible k-points. The sums over the Fermi surface are at 300 K, without spin–orbit coupling. The plasma frequency is Drude's, unscreened. All electrons are taken to have one mean free path λ, which isn't calculated. Correlations that make electrons heavier are left out."], "structure": {"cell": {"a": 5.564, "b": 14.807, "c": 7.138}, "sites": [["Mg", "8f", 0, 0.096, 0.407], ["Pt", "8e", 0.25, 0.4365, 0.25], ["Pt", "8f", 0, 0.175, 0.035], ["Al", "4a", 0, 0, 0], ["Al", "8e", 0.25, 0.2673, 0.25]], "relaxed_in": "r²SCAN", "starting_structure": "a calculated one from the Alexandria database"}, "values": {"plasma_frequency_eV": 4.23, "rms_fermi_velocity_1e5_m_per_s": 5.95, "resistivity_times_mean_free_path_1e-16_ohm_m2": 17.6, "lowest_plasma_frequency_eV": 3.75, "highest_plasma_frequency_eV": 5.0, "resistivity_times_mean_free_path_along_best_axis_1e-16_ohm_m2": 13.2, "resistivity_times_mean_free_path_along_worst_axis_1e-16_ohm_m2": 21.4}, "ground_state": {"method": "r²SCAN", "program": "dft", "energy_above_hull_meV_per_atom": 69, "magnetic_order": "none"}, "notes_on_the_results": {"notes": ["The plasma frequency is 5.00 eV along c, 3.81 along b and 3.75 along a, with a root mean square of 4.23. On their own k-mesh, these sums have 0.32 states per eV and atom at the Fermi level.", "The resistivity times λ is 13.2 × 10⁻¹⁶ Ω m² along c, 21.0 along a and 21.4 along b, with a harmonic mean of 17.6."]}, "run_times": {"this_property": ["r²SCAN single point with band energies, 7 runs (18 atoms, 160 k-points): from 8 s (bands at 60 k-points) to 36 s (bands at 320 k-points) on 16 vCPUs (AMD EPYC), summing to 3.0 min.", "BoltzTraP2, band interpolation and Boltzmann transport, 4 runs (18 atoms, 6 bands): from 4 s (60 irreducible k-points) to 8 s (847 irreducible k-points) on 4 vCPUs (AMD EPYC), summing to 22 s.", "Together these used 49 vCPU-minutes."]}}